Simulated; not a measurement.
{"formula": "PtGe", "space_group": "C2/m", "property": "optical response and colour of a metal", "method": {"name": "r²SCAN", "program": "dft", "known_error": "In our tests on 21 metals, its reflectance near 633 nm missed the measured one by 4 percentage points in the median, but by 19 to 28 in copper, TiN and AuAl₂, and in an earlier test by 38 in VN."}, "notes": ["The spectrum is that of independent particles, without local fields or spin–orbit coupling. The free electrons' damping isn't calculated, but taken as 0.1 eV. The transitions between bands are smeared by 0.1 eV, and their lifetimes, which would smooth peaks and dips, are left out.", "A reflectance is a flat surface's at normal incidence, and the colour is that of its mirror reflection in daylight. They and ε are means over polarisations. The film is free-standing and has that mean ε, and the sunlight is AM1.5G. The sphere is far smaller than the wavelength, and a value for a range is a mean over photon energy.", "The lowest plasmon is taken as the first energy at which ε₁ rises through zero with an ε₂ under 2, or under 5 if that zero is sharp. The strongest peak of energy loss can lie far higher. Over 8 eV ε₁ often grazes zero, so the plasmon can be many eV wide, and another zero could have counted. Its energy hasn't been tested against measurement."], "values": {"unscreened_plasma_energy_of_free_electrons_eV": 5.53, "least_unscreened_plasma_energy_over_polarisations_eV": 3.68, "polarisation_of_plasmon_and_onset": "in the direction in which the crystal conducts best", "lowest_plasmon_eV": 18.37, "interband_onset_eV": null, "reflectance_percent": {"450 nm": 54, "550 nm": 55, "633 nm": 58, "650 nm": 59}, "permittivity_at_633_nm": {"ε1": -4.2, "ε2": 20}, "interband_ε2": {"0.5 eV": 43, "0.75 eV": 41, "1 eV": 45, "1.25 eV": 27, "1.5 eV": 23, "2 eV": 19, "3 eV": 14, "5 eV": 10}, "plasmonic_quality_−ε1/ε2_at_633_nm": 0.21, "colour_CIELAB": {"L*": 79, "a*": 2, "b*": 2, "C*": 3}, "sunlight_absorbed_by_an_opaque_piece_percent": 38, "daylight_through_a_10_nm_film_percent": 25, "width_of_hyperbolic_range_eV": 0.0, "absorption_of_a_small_sphere_in_water_um2_per_um3": {"400 to 700 nm": 15, "700 to 1350 nm": 4.6}, "mean_interband_ε2_from_800_to_2500_nm": 36}, "structure": {"cell": {"a": 13.502, "b": 3.736, "c": 5.675, "beta": 108.46}, "sites": [["Pt", "2a", 0, 0, 0], ["Pt", "2c", 0, 0, 0.5], ["Pt", "4i", 0.2486, 0, 0.3077], ["Ge", "4i", 0.1695, 0, 0.8505], ["Ge", "4i", 0.4093, 0, 0.6865]], "relaxed_in": "r²SCAN", "starting_structure": "a calculated one from the Alexandria database"}, "ground_state": {"method": "r²SCAN", "program": "dft", "energy_above_hull_meV_per_atom": 100, "magnetic_order": "none"}, "notes_on_the_results": {"notes": ["The free electrons' plasma energy is 5.53 eV (6.3 along b, 6.2 at 30° from a and 3.7 at 11° from c). The plasmon is given for light polarised in the direction in which the crystal conducts best. With the transitions between bands, the lowest plasmon lies at 18.37 eV, where that polarisation's ε₁ rises through zero and ε₂, with the free electrons' part, is 1.1.", "For light polarised in the direction in which the crystal conducts best, the ε₂ of the transitions between bands is already over 1 at 0.3 eV, the lowest energy that is looked at, so no onset is given. A clear window, in which it stays under 1 just above the plasmon, is looked for only where the plasmon lies under 5 eV.", "At 633 nm, by axis, ε is −10 + 21i at 32° from a, −5.7 + 20i along b and 3.2 + 19i at 13° from c. Depending on the polarisation, the reflectance runs from 50 to 65%, a contrast of 15 points.", "The absorption of a small sphere of it in water has no strong, clear peak between 0.5 and 5 eV, but rises to 48 μm² per μm³ by 5 eV. The sphere's plasmon needs ε₁ near −3.5 and a small ε₂.", "From 0.59 eV to 5.23 eV, ε₁ is negative for one polarisation and positive for another. But to count as hyperbolic it has to be larger in size than ε₂ in both, and no such range is 0.05 eV wide. Within that stretch it comes nearest at 2.50 eV, where ε is −6.6 + 17i nearly perpendicular to the bc plane and 6.2 + 16i at 9° from c.", "The remaining notes are on the crystal's structure and ground state.", "The crystal lies 100 meV per atom above another structure of this formula, a measured one (COD 2107071) in space group Pnma."]}, "run_times": {"this_property": ["r²SCAN single point with independent-particle optics (8 atoms, 450 k-points, 127 bands, k·p interpolation between the k-points): 2.3 min on 4 vCPUs (AMD EPYC)."]}}